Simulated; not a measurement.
{"formula": "Lu2Ge2O7", "space_group": "P4_12_12", "property": "dielectric response", "method": {"name": "r²SCAN perturbation theory, at 0 K", "program": "dft", "known_error": "In our tests against measurements, in r²SCAN, electronic permittivities of main-group and closed-shell compounds were typically 4% too high (65 crystals), and static ones under 20 were 4% off (85, mostly measured at room temperature)."}, "notes": ["The indices and the reflectance, at normal incidence, hold well below the gap and above the vibrations, and the polarisability is by Clausius and Mossotti's relation. A single permittivity is a mean over directions, and the single index and the reflectance follow from the mean electronic permittivity. The principal indices are listed lowest first, and the birefringence is their spread.", "Tensors have x along a and y in the plane of a and b, and a Born tensor is that of the atom at its site's listed position, with a row for each direction of the field. An element's sites are numbered in the structure's order.", "The listed frequencies are harmonic, at Γ and transverse, with each degenerate set given once. Stability away from Γ wasn't calculated.", "The static permittivity is for a cell that keeps its shape, so it leaves out any part from a piezoelectric strain.", "The remaining notes are on the crystal's structure and ground state.", "A real form can lie above another if it is made at high pressure or temperature. DFT can also misrank two forms, as r²SCAN puts rutile above anatase, and hcp Co above bcc.", "The gap in r²SCAN is typically 20 to 30% too narrow, by our tests."], "structure": {"cell": {"a": 6.725, "c": 12.236}, "sites": [["Lu", "8b", 0.1271, 0.3559, 0.1143], ["Ge", "8b", 0.101, 0.1497, 0.6322], ["O", "4a", 0.8045, 0.8045, 0], ["O", "8b", 0.0362, 0.0783, 0.8709], ["O", "8b", 0.0646, 0.6623, 0.1793], ["O", "8b", 0.1429, 0.3217, 0.2938]], "relaxed_in": "r²SCAN", "starting_structure": "a calculated one from the Materials Project"}, "values": {"static_permittivity": 10.8, "electronic_permittivity": 3.57, "ionic_permittivity": 7.21, "refractive_index": 1.89, "principal_refractive_indices": [1.882, 1.892, 1.892], "birefringence": 0.01, "reflectance_below_the_gap": 0.095, "electronic_polarisability_Å3_per_formula_unit": 15.2, "static_permittivity_tensor": [[10.3, 0, 0], [0, 10.3, 0], [0, 0, 11.8]], "electronic_permittivity_tensor": [[3.58, 0, 0], [0, 3.58, 0], [0, 0, 3.54]], "born_charges_e": [{"site": "Lu", "mean": 3.78, "tensor": [[3.68, 0.24, 0.1], [0.05, 3.96, -0.11], [0.03, -0.02, 3.7]]}, {"site": "Ge", "mean": 3.45, "tensor": [[3.73, 0.04, -0.03], [-0.05, 2.98, 0.26], [-0.25, 0.02, 3.64]]}, {"site": "O1", "mean": -1.9, "tensor": [[-1.31, -0.08, -0.2], [-0.08, -1.31, 0.2], [-0.19, 0.19, -3.08]]}, {"site": "O2", "mean": -2.04, "tensor": [[-2.64, -0.33, -0.17], [-0.17, -2.06, 0.03], [-0.07, 0.07, -1.42]]}, {"site": "O3", "mean": -2.14, "tensor": [[-1.92, 0.28, -0.21], [0.46, -2.52, 0.08], [-0.24, 0.13, -1.98]]}, {"site": "O4", "mean": -2.1, "tensor": [[-1.18, 0.04, -0.03], [0.05, -2.71, 0.26], [-0.01, 0.27, -2.4]]}], "infrared_active_frequencies_cm-1": [59, 80, 96, 103, 110, 116, 133, 133, 141, 148, 156, 169, 170, 187, 204, 206, 231, 233, 247, 253, 268, 276, 280, 293, 316, 349, 353, 382, 395, 406, 427, 429, 459, 466, 483, 486, 535, 684, 709, 712, 767, 775, 800, 811, 831, 850, 882, 901], "permittivity_that_each_adds": [0.01, 0.15, 0.0, 0.0, 0.05, 0.17, 0.0, 0.14, 0.37, 0.09, 0.17, 0.27, 0.0, 0.68, 1.17, 0.0, 0.0, 0.53, 0.02, 0.06, 0.16, 0.05, 0.64, 0.0, 0.12, 0.1, 0.32, 0.38, 0.01, 0.21, 0.03, 0.0, 0.07, 0.16, 0.02, 0.11, 0.17, 0.43, 0.09, 0.0, 0.06, 0.0, 0.04, 0.03, 0.01, 0.07, 0.04, 0.0], "other_optical_frequencies_cm-1": [60, 67, 67, 93, 101, 115, 116, 116, 145, 153, 163, 167, 179, 190, 198, 201, 221, 226, 234, 242, 255, 260, 261, 288, 297, 312, 333, 360, 371, 383, 388, 441, 443, 451, 456, 489, 512, 526, 540, 674, 683, 708, 750, 786, 795, 825, 835, 846, 888], "highest_polar_longitudinal_frequency_cm-1": 912}, "ground_state": {"method": "r²SCAN", "program": "dft", "energy_above_hull_meV_per_atom": 18, "magnetic_order": "none"}, "notes_on_the_results": {"notes": ["Of the 7.21 that the ions add to the mean permittivity, 1.17 comes from the vibration at 204 cm⁻¹ (kinetic energy 80% O and 14% Lu), 0.68 from that at 187 cm⁻¹ (38% Ge, 34% O and 29% Lu) and 0.64 from that at 280 cm⁻¹ (78% O, 11% Ge and 10% Lu). The lowest vibration that adds 0.1 or more is at 80 cm⁻¹ (69% Lu, 18% Ge and 13% O), and adds 0.15. The polar vibrations' mean frequency, weighted by what each adds and taken over inverse squares, is 206 cm⁻¹.", "The lowest optical vibration's kinetic energy is 68% Lu, 18% Ge and 14% O, and the highest one's 94% O.", "The remaining notes are on the crystal's structure and ground state.", "The crystal lies 18 meV per atom above another structure of this formula, one built by analogy with a form of Ho₂Ge₂O₇, in space group Fd-3m."]}, "run_times": {"this_property": ["r²SCAN DFPT Γ-point phonons, permittivity and Born charges with their ground state (44 atoms, 16 k-points, 72-point k-mesh for the field's response in a reduced basis): 68 min on 16 vCPUs (AMD EPYC)."]}}